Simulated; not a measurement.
{"formula": "YSb3S6", "space_group": "P2_1/m", "property": "band gap", "method": {"name": "HSE06, without phonons or spin–orbit coupling, but for the values that name the coupling", "program": "dft", "known_error": "In our tests on 150 semiconductors to which it gave 1 to 4 eV, HSE06 missed the measured gap by 0.3 eV on average, and was up to about 1 eV too narrow in ionic ones."}, "notes": ["HSE06's band edges were sought on its k-mesh, at points where the ground state's bands lie at or near their edges, and where its own levels pointed to a narrower gap. So a place that symmetry doesn't fix is usually taken from those bands, and is only rough.", "The change that spin–orbit coupling makes to the gap is from HSE06 made self-consistent with it.", "Coordinates of k are in the reciprocal axes of the conventional cell."], "structure": {"cell": {"a": 11.206, "b": 3.812, "c": 11.558, "beta": 98.69}, "sites": [["Y", "2e", 0.1843, 0.25, 0.0234], ["Sb", "2e", 0.3364, 0.25, 0.4092], ["Sb", "2e", 0.5785, 0.25, 0.1653], ["Sb", "2e", 0.9799, 0.25, 0.7054], ["S", "2e", 0.1178, 0.25, 0.4405], ["S", "2e", 0.2724, 0.25, 0.7925], ["S", "2e", 0.6259, 0.25, 0.4471], ["S", "2e", 0.6236, 0.25, 0.9643], ["S", "2e", 0.793, 0.25, 0.7915], ["S", "2e", 0.9573, 0.25, 0.1101]], "relaxed_in": "r²SCAN+rVV10", "starting_structure": "a calculated one from the Alexandria database"}, "values": {"band_gap_eV": 1.52, "gap_type": "indirect, but nearly direct", "valence_top_at": "near k = (0.17, 0, 0.21)", "conduction_bottom_at": "near k = (0.19, 0, 0.11)", "least_direct_gap_eV": 1.53, "least_direct_gap_at": "near k = (0.19, 0, 0.11)", "band_gap_with_spin_orbit_eV": 1.49, "least_direct_gap_with_spin_orbit_eV": 1.5}, "ground_state": {"method": "r²SCAN+rVV10", "program": "dft", "energy_above_hull_meV_per_atom": 4, "band_gap_eV": 1.06, "band_gap_with_spin_orbit_eV": 1.04, "magnetic_order": "none"}, "notes_on_the_results": {"notes": ["At their nearest, the two edges' k-points lie 0.06 Å⁻¹ apart."]}, "run_times": {"this_property": ["HSE06 single point with band energies (20 atoms, 36 k-points, bands at 5 k-points): 35 s on 32 vCPUs (AMD EPYC).", "HSE06 single point with band energies (20 atoms, 15 k-points, bands at 2 k-points): 29 s on 16 vCPUs (AMD EPYC).", "HSE06+SOC single point with band energies (20 atoms, 15 k-points, bands at 2 k-points): 2.1 min on 32 vCPUs (AMD EPYC).", "Together these used 94 vCPU-minutes."]}}